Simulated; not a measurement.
{"formula": "Ba2In2Al", "space_group": "C2/m", "property": "optical response and colour of a metal", "method": {"name": "r²SCAN", "program": "dft", "known_error": "In our tests on 21 metals, its reflectance near 633 nm missed the measured one by 4 percentage points in the median, but by 19 to 28 in copper, TiN and AuAl₂, and in an earlier test by 38 in VN."}, "notes": ["The spectrum is that of independent particles, without local fields or spin–orbit coupling. The free electrons' damping isn't calculated, but taken as 0.1 eV. The transitions between bands are smeared by 0.1 eV, and their lifetimes, which would smooth peaks and dips, are left out.", "A reflectance is a flat surface's at normal incidence, and the colour is that of its mirror reflection in daylight. They and ε are means over polarisations. The film is free-standing and has that mean ε, and the sunlight is AM1.5G. The sphere is far smaller than the wavelength, and a value for a range is a mean over photon energy.", "The lowest plasmon is taken as the first energy at which ε₁ rises through zero with an ε₂ under 2, or under 5 if that zero is sharp. The strongest peak of energy loss can lie far higher. Over 8 eV ε₁ often grazes zero, so the plasmon can be many eV wide, and another zero could have counted. Its energy hasn't been tested against measurement."], "structure": {"cell": {"a": 13.159, "b": 4.784, "c": 12.54, "beta": 117.2}, "sites": [["Ba", "4i", 0.0033, 0, 0.1563], ["Ba", "4i", 0.1907, 0, 0.6136], ["In", "4i", 0.3172, 0, 0.9418], ["In", "4i", 0.4848, 0, 0.6176], ["Al", "4i", 0.3034, 0, 0.1654]], "relaxed_in": "r²SCAN", "starting_structure": "a calculated one from the Alexandria database"}, "values": {"unscreened_plasma_energy_of_free_electrons_eV": 2.35, "least_unscreened_plasma_energy_over_polarisations_eV": 1.41, "polarisation_of_plasmon_and_onset": "in the direction in which the crystal conducts best", "lowest_plasmon_eV": 9.79, "interband_onset_eV": null, "reflectance_percent": {"450 nm": 48, "550 nm": 49, "633 nm": 48, "650 nm": 48}, "permittivity_at_633_nm": {"ε1": 3.4, "ε2": 17}, "interband_ε2": {"0.5 eV": 36, "0.75 eV": 27, "1 eV": 21, "1.25 eV": 18, "1.5 eV": 16, "2 eV": 17, "3 eV": 12, "5 eV": 4.2}, "colour_CIELAB": {"L*": 75, "a*": -2, "b*": 0, "C*": 2}, "sunlight_absorbed_by_an_opaque_piece_percent": 50, "daylight_through_a_10_nm_film_percent": 27, "width_of_hyperbolic_range_eV": 0.0, "absorption_of_a_small_sphere_in_water_um2_per_um3": {"400 to 700 nm": 17, "700 to 1350 nm": 6.5}, "mean_interband_ε2_from_800_to_2500_nm": 22}, "ground_state": {"method": "r²SCAN", "program": "dft", "energy_above_hull_meV_per_atom": 24, "magnetic_order": "none"}, "notes_on_the_results": {"notes": ["The free electrons' plasma energy is 2.35 eV (3.3 along b, 2.0 at 10° from a and 1.4 nearly perpendicular to the ab plane). The plasmon is given for light polarised in the direction in which the crystal conducts best. That polarisation's ε₁ first rises through zero at 0.91 eV, but with an ε₂ of 19 that is too damped to count as a plasmon. The lowest zero that is sharp, or has little loss, is the plasmon at 9.79 eV.", "For light polarised in the direction in which the crystal conducts best, the ε₂ of the transitions between bands is already over 1 at 0.3 eV, the lowest energy that is looked at, so no onset is given. A clear window, in which it stays under 1 just above the plasmon, is looked for only where the plasmon lies under 5 eV.", "At 633 nm, depending on the polarisation, the reflectance runs from 46 to 52%, a contrast of 5 points by the unrounded values.", "The absorption of a small sphere of it in water has no strong, clear peak between 0.5 and 5 eV, but rises to 122 μm² per μm³ by 5 eV. The sphere's plasmon needs ε₁ near −3.5 and a small ε₂.", "From 2.10 eV to 3.13 eV, ε₁ is negative for one polarisation and positive for another, and that is the widest of several such stretches. But to count as hyperbolic it has to be larger in size than ε₂ in both, and no such range is 0.05 eV wide. Within that stretch it comes nearest at 2.83 eV, where ε is −3.9 + 13i along b and 3.7 + 12i at 6° from a."]}, "run_times": {"this_property": ["r²SCAN single point with independent-particle optics (10 atoms, 200 k-points, 100-point k-mesh for the optics, 163 bands, k·p interpolation between the k-points): 44 s on 16 vCPUs (AMD EPYC)."]}}